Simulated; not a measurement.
{"formula": "InGa3Sb4", "space_group": "P-43m", "property": "core-level binding energy in X-ray photoemission", "of": {"line": "Sb 3d5/2"}, "method": {"name": "HSE06 without the valence electrons' spin–orbit coupling, with a core electron taken out of one atom in a supercell of 32 atoms, and the valence electrons relaxed (ΔSCF)", "program": "dft", "known_error": "In our tests without moments, this calculation in HSE06 put 15 measured lines of elements past Ti too low by 0.4 to 2.8 eV, so only differences between one element's crystals should be set against measurements."}, "notes": ["The hole leaves the supercell charged. The DFT code adds 0.13 eV for its periodic images, with the electrons' permittivity of 16.4 that it gives in r²SCAN.", "Counted from the valence band's top, an energy tells as much of that top as of the atom's charge, and a spectrum that is counted from the Fermi level would lie higher.", "If the valence band's top is mainly of the p states of Sb, spin–orbit coupling would raise it, and the energy with it, by tenths of an eV.", "The energies are the calculation's own, with no measured line to set their scale. In the supercell, the DFT code's search for a lower state of the electrons was off. Satellites, vibrations and surfaces are left out.", "The remaining notes are on the crystal's structure and ground state.", "With spin–orbit coupling a gap in r²SCAN+rVV10 is usually too narrow, so it needn't be nearer the real one than the gap without."], "caution": "The crystal's structure or ground state is in some doubt; see the notes after the results.", "structure": {"cell": {"a": 6.211}, "sites": [["In", "1a", 0, 0, 0], ["Ga", "3c", 0, 0.5, 0.5], ["Sb", "4e", 0.2583, 0.2583, 0.2583]], "relaxed_in": "r²SCAN+rVV10", "starting_structure": "an ordered model of a disordered alloy, made by putting other elements into a structure from the Materials Project or the Crystallography Open Database and relaxing it with the learned potential PET-OMat"}, "values": {"binding_energy_from_the_valence_band_top_eV": 524.93, "counted_from": "the valence band's top"}, "ground_state": {"method": "r²SCAN+rVV10", "program": "dft", "energy_above_hull_meV_per_atom": 14, "magnetic_order": "none"}, "notes_on_the_results": {"notes": ["The same calculation in plain r²SCAN gives 527.67 eV. Part of that difference is the core's own, and alike in all of the element's crystals.", "The remaining notes are on the crystal's structure and ground state.", "In r²SCAN+rVV10, a gap as narrow as this crystal's is often half the real one, or less."]}, "run_times": {"this_property": ["HSE06 single point (8 atoms, 32 k-points): 15 s on 16 vCPUs (AMD EPYC).", "r²SCAN DFPT permittivity and Born charges with their ground state (8 atoms, 128 k-points, 686-point k-mesh for the density and further k-points of its own for the field's response): 41 s on 16 vCPUs (AMD EPYC).", "pydefect, image-charge correction: 2 s on 4 vCPUs (Intel Xeon).", "HSE06 ΔSCF core-level binding energy from a ground state and a spin-polarised core-hole run (32 atoms, 2×2×2 k-mesh): 8.1 min on 32 vCPUs (AMD EPYC).", "r²SCAN+rVV10 single point (8 atoms, 32 k-points): 7 s on 4 vCPUs (AMD EPYC).", "r²SCAN single point (8 atoms, 32 k-points): 8 s on 4 vCPUs (AMD EPYC).", "r²SCAN ΔSCF core-level binding energy from a ground state and a spin-polarised core-hole run (32 atoms, 2×2×2 k-mesh): 34 s on 16 vCPUs (AMD EPYC).", "Together these used 4.7 vCPU-hours."]}}